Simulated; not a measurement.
{"formula": "Tl3Ac2NpSe6", "space_group": "C2/m", "property": "magnetic ordering temperature, exchange couplings and magnons", "method": {"name": "r²SCAN+rVV10 fit to collinear orders' energies, with a classical Monte Carlo", "program": "The DFT code and UppASD 6.0.2", "known_error": "Our tests had too few crystals with such spins to give its error."}, "notes": ["These values belong to the calculated collinear order, which may well not be the real one, and another order would have others.", "The couplings are from the energies of collinear orders, with the relaxed crystal held. 10 runs were made, in cells of up to 24 atoms. The k-meshes have 12 to 18 points.", "The Curie–Weiss temperature is much rougher than an ordering temperature, and can have the wrong sign where couplings compete.", "With the same couplings, quantum spins S would have mean-field and Curie–Weiss temperatures (S + 1)/S times as large as these classical ones.", "The remaining notes are on the crystal's structure and ground state.", "A partly filled 5f shell has several states in r²SCAN, and a calculation can end in one that is up to 0.1 eV per atom above the lowest, with another gap and another ranking of the magnetic orders.", "The ground state's moments on neptunium are the spins alone, without the orbital moments that spin–orbit coupling brings. The real moments on neptunium, and their order, may be quite different, or they may vanish.", "r²SCAN puts the filled 5f levels of neptunium too high and the empty ones too low, so the real gap may be much wider than r²SCAN's.", "With spin–orbit coupling a gap in r²SCAN+rVV10 is usually too narrow, so it needn't be nearer the real one than the gap without.", "r²SCAN+rVV10 can choose the wrong magnetic order, or give one to a crystal that really has none."], "caution": "Some of these results are doubtful; see the notes after them.", "structure": {"cell": {"a": 7.718, "b": 13.356, "c": 8.006, "beta": 108.71}, "sites": [["Tl", "2a", 0, 0, 0], ["Tl", "4g", 0, 0.3325, 0], ["Ac", "4h", 0, 0.1666, 0.5], ["Np", "2d", 0, 0.5, 0.5], ["Se", "4i", 0.2535, 0, 0.7199], ["Se", "8j", 0.232, 0.3402, 0.7163]], "relaxed_in": "r²SCAN+rVV10", "starting_structure": "a calculated one from the Alexandria database"}, "values": {"neel_temperature_K": null}, "ground_state": {"method": "r²SCAN+rVV10", "program": "dft", "energy_above_hull_meV_per_atom": 25, "magnetic_order": "antiferromagnetic"}, "notes_on_the_results": {"notes": ["The fit is too poor for any of the figures below to be given as a value. Such a misfit comes from couplings of more than two spins, from orbitals that are filled differently in different orders, or from longer couplings than could be fitted.", "They are fitted to E = −Σ J e·e over pairs of unit vectors, so a positive J favours parallel spins. There are 4 couplings, out to 9.2 Å, which take in those of longer bonds. Of the couplings, 2 are too small to tell from none, and taken as none. The fit misses the energies by 0.06 meV per spin, where those energies span 0.64 meV per spin. The spins are Np 4.0 μB, by the orders' net moments. Spin–orbit coupling is left out, and the functional describes the f moments of Np badly, so what follows may be far from the truth.", "The chief couplings in meV, each with the first atom's number of such neighbours and how their spins lie: Np–Np −0.14 (4 at 7.71 Å, half opposed), −0.13 (2 at 7.71 Å, opposed).", "All of one atom's couplings add up to: Np +0.27 meV. In such a sum each counts as positive where it favours this order. In the model, parallel spins lie 0.55 meV per spin above this order, with the structure held.", "Cooled in UppASD, the model ends in a spiral or canted state, 0.07 meV per spin below this order. That gain is 35.0% of the cooled state's energy. In that state the Np–Np pairs at 7.71 Å that are parallel in this order have a mean cosine of −0.50, and the Np–Np pairs at 7.71 Å that are opposed in this order have a mean cosine of −0.50. The gain is under twice what the fit misses its own energies by, so it doesn't show which state is really lower.", "In a classical Monte Carlo (UppASD) the cooled state orders at 0.50 K, against 1.6 K in mean field. That state isn't the collinear order that was calculated. In one direction its order has next to no stiffness, since its layers or chains are hardly coupled or since couplings cancel, and a lone layer or chain of such spins never quite orders. So the Monte Carlo's figure is only an estimate: the temperature at which the order spreads across the finite sample that was simulated, or across one of its layers. Whether and where the real crystal orders would depend on its anisotropy and on quantum fluctuations, which are left out. The Curie–Weiss temperature is −3.2 K for these classical spins.", "The remaining notes are on the crystal's structure and ground state.", "The spins lie 7.7 Å or more apart and hardly couple, so they would be paramagnetic at all but the lowest temperatures.", "The ground state's band edges weren't searched for again with spin–orbit coupling, so its gap with that may be too wide."]}, "run_times": {"this_property": ["r²SCAN+rVV10 single point, 10 runs (24 atoms, spin-polarised): from 81 s (12 k-points) to 4.1 min (18 k-points) on 16 vCPUs (Intel Xeon), summing to 24 min.", "UppASD, classical Heisenberg Monte Carlo temperature scan with the model's ground state (2 spins and 6 couplings per cell, supercells of some thousands of spins): 52 s on 16 vCPUs (Intel Xeon).", "Together these used 6.6 vCPU-hours."]}}